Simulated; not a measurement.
{"formula": "NiCu5Ga2", "space_group": "P4/mmm", "property": "optical response and colour of a metal", "method": {"name": "r²SCAN", "program": "dft", "known_error": "In our tests on 21 metals, its reflectance near 633 nm missed the measured one by 4 percentage points in the median, but by 19 to 28 in copper, TiN and AuAl₂, and in an earlier test by 38 in VN."}, "notes": ["The spectrum is that of independent particles, without local fields or spin–orbit coupling. The free electrons' damping isn't calculated, but taken as 0.1 eV. The transitions between bands are smeared by 0.1 eV, and their lifetimes, which would smooth peaks and dips, are left out.", "A reflectance is a flat surface's at normal incidence, and the colour is that of its mirror reflection in daylight. They and ε are means over polarisations. The film is free-standing and has that mean ε, and the sunlight is AM1.5G. The sphere is far smaller than the wavelength, and a value for a range is a mean over photon energy.", "r²SCAN puts the filled d bands of Cu too high, so any transitions from them begin too low, in a true metal by some tenths of an eV.", "The lowest plasmon is taken as the first energy at which ε₁ rises through zero with an ε₂ under 2, or under 5 if that zero is sharp. The strongest peak of energy loss can lie far higher. Over 8 eV ε₁ often grazes zero, so the plasmon can be many eV wide, and another zero could have counted. Its energy hasn't been tested against measurement."], "caution": "The crystal's structure or ground state is in some doubt; see the notes after the results.", "values": {"unscreened_plasma_energy_of_free_electrons_eV": 7.68, "least_unscreened_plasma_energy_over_polarisations_eV": 7.05, "polarisation_of_plasmon_and_onset": "across c", "lowest_plasmon_eV": 16.31, "interband_onset_eV": null, "reflectance_percent": {"450 nm": 55, "550 nm": 62, "633 nm": 73, "650 nm": 74}, "permittivity_at_633_nm": {"ε1": -13, "ε2": 12}, "interband_ε2": {"0.5 eV": 51, "0.75 eV": 17, "1 eV": 8.0, "1.25 eV": 8.9, "1.5 eV": 14, "2 eV": 10, "3 eV": 9.1, "5 eV": 8.8}, "plasmonic_quality_−ε1/ε2_at_633_nm": 1.1, "colour_CIELAB": {"L*": 84, "a*": 6, "b*": 8, "C*": 9}, "sunlight_absorbed_by_an_opaque_piece_percent": 26, "daylight_through_a_10_nm_film_percent": 35, "width_of_hyperbolic_range_eV": 0.0, "absorption_of_a_small_sphere_in_water_um2_per_um3": {"400 to 700 nm": 22, "700 to 1350 nm": 3.4}, "mean_interband_ε2_from_800_to_2500_nm": 16}, "structure": {"cell": {"a": 3.572, "c": 7.484}, "sites": [["Ni", "1a", 0, 0, 0], ["Cu", "1d", 0.5, 0.5, 0.5], ["Cu", "4i", 0, 0.5, 0.2491], ["Ga", "1b", 0, 0, 0.5], ["Ga", "1c", 0.5, 0.5, 0]], "relaxed_in": "r²SCAN", "starting_structure": "a calculated one from the Open Quantum Materials Database"}, "ground_state": {"method": "r²SCAN", "program": "dft", "energy_above_hull_meV_per_atom": 40, "magnetic_order": "none"}, "notes_on_the_results": {"notes": ["The free electrons' plasma energy is 7.68 eV (8.0 across c and 7.0 along c). The plasmon is given for light polarised across c, where the crystal conducts best. That polarisation's ε₁ first rises through zero at 4.57 eV, but with an ε₂ of 7.0 that is too damped to count as a plasmon. The lowest zero that is sharp, or has little loss, is the plasmon at 16.31 eV.", "Up to 8 eV, the mean ε₂ of the transitions between bands has local peaks of 16 at 1.6 eV and 9.2 at 5.1 eV. For light polarised across c, the ε₂ of the transitions between bands is already over 1 at 0.3 eV, the lowest energy that is looked at, so no onset is given. A clear window, in which it stays under 1 just above the plasmon, is looked for only where the plasmon lies under 5 eV.", "Between 0.5 and 5 eV, a small sphere of it in water absorbs with its most prominent peak at 4.28 eV, where its cross-section for each volume is 63 μm² per μm³ and ε is −1.3 + 6.5i for the polarisation that absorbs most. The sphere's plasmon needs ε₁ near −3.5 and a small ε₂.", "From 4.79 eV to 5.11 eV, ε₁ is negative for one polarisation and positive for another. But to count as hyperbolic it has to be larger in size than ε₂ in both, and no such range is 0.05 eV wide. Within that stretch it comes nearest at 5.05 eV, where ε is −0.96 + 8.5i across c and 1.3 + 10i along c.", "The remaining notes are on the crystal's structure and ground state.", "The crystal's relaxation moved far from the starting structure.", "Another structure of this formula, one from Alexandria in space group Pbam, lies 12 meV per atom below the crystal."]}, "run_times": {"this_property": ["r²SCAN single point with independent-particle optics (8 atoms, 576 k-points, 109 bands, k·p interpolation between the k-points): 2.4 min on 4 vCPUs (Intel Xeon)."]}}